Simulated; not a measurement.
{"formula": "TaSe2", "space_group": "P-6m2", "property": "orbital make-up of the electronic states", "method": {"name": "r²SCAN+rVV10, with Löwdin's projections of the states", "program": "our DFT code", "known_error": "In our tests on 61 crystals, our DFT code and VASP agreed within 0.05 eV on a centre and 1 point on a share nine times in ten, but another choice of orbitals often changes a share by 10 to 60% of itself, and typically moves a centre by 0.1 eV, or by 0.3 for an early metal's d and 0.7 for a metal's p."}, "notes": ["Our DFT code projects the states on free atoms' orbitals, made orthogonal by Löwdin's method, and our own script averages over energy, so counts and shares are approximate.", "A shell's centre is the mean energy of the middle 80% of its filled states, over all its element's atoms, and its marks are the means around their 10% and 90% points. Its count includes its share of the bonds, so a formally empty shell has one too.", "Energies are from the Fermi level, and states are counted down to −17 eV. A shell may have gaps between its marks, so its centre is a mean and needn't be a level. Weight in a distant band can pull a mark far out, and the centre too.", "Densities of states are of both spins, and are converged to about 5%, except beside narrow peaks and in dips. Those at the Fermi level are averaged over about 0.1 eV, so beside a steep edge they take in its tail.", "The rest of the states lies in shells that aren't named, such as most elements' outer s, or in no orbital, as between the atoms. Most metals' empty p shells aren't projected on, so their neighbours' counts and shares take in part of that weight.", "These states are calculated without spin–orbit coupling, which would split Se 4p and Ta 5d.", "The remaining notes are on the crystal's structure and ground state.", "The magnetic orders were compared without spin–orbit coupling, which is strong on Ta, and can change which is lowest."], "caution": "The crystal's structure or ground state is in some doubt; see the notes after the results.", "structure": {"cell": {"a": 3.455, "c": 25.871}, "sites": [["Ta", "1a", 0, 0, 0], ["Ta", "1d", "1/3", "2/3", 0.5], ["Ta", "2g", 0, 0, 0.2492], ["Se", "2g", 0, 0, 0.4356], ["Se", "2h", "1/3", "2/3", 0.0643], ["Se", "2i", "2/3", "1/3", 0.185], ["Se", "2i", "2/3", "1/3", 0.3137]], "relaxed_in": "r²SCAN+rVV10", "starting_structure": "a calculated one from the Materials Project"}, "values": {"filled_shells": {"Ta 5d": {"electrons_per_atom": 3.9, "centre_eV": null, "lower_mark_eV": null, "upper_mark_eV": -0.5}, "Se 4p": {"electrons_per_atom": 4.3, "centre_eV": -3.19, "lower_mark_eV": -5.4, "upper_mark_eV": -1.3}}, "states_at_the_fermi_level_per_eV_per_atom": 0.45, "mean_states_per_eV_per_atom_in_ranges_from_the_fermi_level": {"−1.5 to 0 eV": 0.45, "−0.3 to 0 eV": 0.31, "0 to 0.3 eV": 0.53, "0 to 1.5 eV": 0.22}, "shares_at_the_fermi_level_percent": {"Ta 5d": 73, "Se 4p": 20, "the rest": 7}, "states_at_the_fermi_level_per_eV_per_atom_of_its_element": {"Ta 5d": 0.99, "Se 4p": 0.14}}, "ground_state": {"method": "r²SCAN+rVV10", "program": "our DFT code", "energy_above_hull_meV_per_atom": 0, "magnetic_order": "ferromagnetic", "kind_of_order_is_decided_in_this_method": false}, "notes_on_the_results": {"notes": ["Part of Ta 5d lies far down, among the s bands, which pull its lower mark down to −8.8 eV, and can pull its centre too, which comes out at −3.04 eV, so neither is given as a value.", "Within 1.5 eV of the Fermi level the density of states, per eV and atom and averaged over about 0.1 eV, is highest (0.99) at the lower end of that range. Within 1.5 eV of the Fermi level it is lowest (0.011) at the upper end of that range.", "The remaining notes are on the crystal's structure and ground state.", "The magnetic order is undecided, since the lowest states are too close to rank with confidence. DFT often gives a metal weak moments that the real one lacks, so this one's may not be real.", "Spin–orbit coupling takes the ground state's density of states at the Fermi level from 0.45 to 0.61 per eV per atom. So large a change may come from a sharp peak, and is then unreliable.", "Spin–orbit coupling takes the ground state's largest spin moment from 0.41 to 0.27 μB."]}, "run_times": {"this_property": ["Our DFT code, r²SCAN+rVV10 single point with density of states (12 atoms, 432 k-points, 1,452-point k-mesh for the density of states, spin-polarised): 1.9 min on 16 vCPUs (AMD EPYC)."]}}